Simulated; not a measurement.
{"formula": "SrMgAu5", "space_group": "I-4m2", "property": "Mössbauer parameters", "of": {"nucleus": "197Au"}, "method": {"name": "r²SCAN", "program": "dft", "known_error": "Those of linear gold(I) were 11 to 38% too small, and those of square-planar gold(III) up to 1.9 mm/s off, most of all where the measured one is near zero."}, "notes": ["Spin–orbit coupling is left out, which can move the gradients at and beside Au. In our tests it moved some heavy elements' by next to nothing, and Bi's in Bi₂Se₃ by over half.", "Where the asymmetry is near 1, the signs and Vzz's axis say little.", "The line was fitted to shifts from −1.47 to +2.45 mm/s, so one outside that range may be further off."], "structure": {"cell": {"a": 7.224, "c": 5.413}, "sites": [["Sr", "2a", 0, 0, 0], ["Mg", "2c", 0, 0.5, 0.25], ["Au", "2d", 0, 0.5, 0.75], ["Au", "8g", 0.304, 0.304, 0]], "relaxed_in": "r²SCAN", "starting_structure": "a calculated one, made by putting other elements into a structure from the Materials Project or the Crystallography Open Database and relaxing it with the learned potential PET-OMat"}, "values": {"sites": {"Au1": {"isomer_shift_mm_per_s": null, "quadrupole_splitting_mm_per_s": 0.67, "Vzz_1e21_V_per_m2": 6.28, "asymmetry": 0, "Vzz_axis": "along c (towards a neighbouring Mg)"}, "Au2": {"isomer_shift_mm_per_s": null, "quadrupole_splitting_mm_per_s": -1.91, "Vzz_1e21_V_per_m2": -15.9, "asymmetry": 0.93, "Vzz_axis": "towards a neighbouring Au"}}}, "ground_state": {"method": "r²SCAN", "program": "dft", "energy_above_hull_meV_per_atom": 0, "magnetic_order": "none"}, "notes_on_the_results": {"notes": ["The parameters are for atoms at rest. Velocities are for the γ ray of 77.3 keV. The splitting has the sign of eQVzz, for the ground level's tabulated quadrupole moment Q of +547 mb (Stone, IAEA, INDC(NDS)-0833, 2021). A site's number counts its element's sites in the structure's order.", "At Au1 the isomer shift comes out as +0.82 mm/s.", "At Au2 the isomer shift comes out as +3.07 mm/s.", "By Löwdin's projections in the DFT code, Au1's d orbitals hold 9.77 electrons, and dxy + dx²−y² − (dxz + dyz)/2 − dz² is +0.01, with z along the axis of Vzz; Au2's d orbitals hold 9.76 electrons, and dxy + dx²−y² − (dxz + dyz)/2 − dz² is +0.01, with z along the axis of Vzz. These counts move charge from anions to cations, so they compare only between sites with like neighbours, and to about 0.03 electron. A positive imbalance makes Vzz more positive, but uneven p orbitals, which aren't counted, often outweigh it.", "The isomer shift is against a source in Pt, from the density at the nucleus by a straight line that is fitted to the measured shifts of 12 sites. It misses those by nearly a fifth of their range, so the shift isn't given as a value."]}, "run_times": {"this_property": ["r²SCAN single point with electric field gradients (7 atoms, 2,916 k-points): 84 s on 4 vCPUs (Intel Xeon).", "r²SCAN single point with electric field gradients on a coarser k-mesh as a check (7 atoms, 1,372 k-points): 54 s on 4 vCPUs (Intel Xeon).", "r²SCAN single point (7 atoms, 9×9×9 k-mesh): 31 s on 4 vCPUs (AMD EPYC).", "Together these used 11 vCPU-minutes."]}}